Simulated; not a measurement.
{"formula": "Sr4RhSn", "space_group": "C2/c", "property": "electric field gradients and quadrupole couplings", "method": {"name": "r²SCAN", "program": "dft", "known_error": "In our tests on 74 crystals, none a known magnet or with a U, 83 quadrupole couplings lay typically 10% from the measured ones, but small ones can be far off, and in four salts with nearly degenerate d orbitals Fe's Mössbauer splittings were mostly 1.6 to 3 times too large."}, "notes": ["The gradients are for atoms at rest. Vzz is the tensor's principal value of largest size. A coupling is the size of eQVzz/h, for the isotope's tabulated quadrupole moment Q (Stone, IAEA, INDC(NDS)-0833, 2021). A site's number counts its element's sites in the structure's order.", "Spin–orbit coupling is left out, which can move the gradients at and beside Sn. In our tests it moved some heavy elements' by next to nothing, and Bi's in Bi₂Se₃ by over half.", "The gradients are those of the magnetic state, whose order, uneven filling of the orbitals or slight distortion can give a site a gradient or an asymmetry that the structure's symmetry forbids. Where it makes a site's atoms differ, the largest is given. An NQR line leaves out the hyperfine field of that order, which would split it."], "caution": "Some of these results are doubtful; see the notes after them.", "structure": {"cell": {"a": 9.889, "b": 14.674, "c": 6.856, "beta": 119.39}, "sites": [["Sr", "8f", 0.116, 0.1694, 0.0786], ["Sr", "8f", 0.2139, 0.4385, 0.302], ["Rh", "4e", 0, 0.0013, 0.25], ["Sn", "4e", 0, 0.6353, 0.25]], "relaxed_in": "r²SCAN", "starting_structure": "a calculated one from the Alexandria database"}, "values": {"sites": {"Sr1": {"Vzz_1e21_V_per_m2": 4.47, "asymmetry": 0.87, "Vzz_axis": "at 32° to its shortest bond (to Rh)", "isotope": "87Sr", "quadrupole_coupling_size_MHz": 32.9, "highest_NQR_line_MHz": 5.13}, "Sr2": {"Vzz_1e21_V_per_m2": -5.24, "asymmetry": 0.88, "Vzz_axis": "towards a neighbouring Rh", "isotope": "87Sr", "quadrupole_coupling_size_MHz": 38.6, "highest_NQR_line_MHz": 6.02}, "Rh": {"Vzz_1e21_V_per_m2": -8.42, "asymmetry": 0.33}, "Sn": {"Vzz_1e21_V_per_m2": 14.4, "asymmetry": 0.16}}}, "ground_state": {"method": "r²SCAN", "program": "dft", "energy_above_hull_meV_per_atom": 54, "magnetic_order": "ferromagnetic", "kind_of_order_is_decided_in_this_method": false}, "notes_on_the_results": {"notes": ["At Sr1, a coarser mesh of k-points changes the gradient by 7%.", "At Rh and Sn, a coarser mesh of k-points may change the gradient by up to a quarter, or by 0.04 × 10²¹ V/m² where it is small.", "Where the asymmetry is near 1, Vzz's sign and axis say little.", "The remaining notes are on the crystal's structure and ground state.", "The magnetic order is undecided, since a rougher run with opposed spins, which are slight within the atomic spheres, ended near or below parallel spins and wasn't followed up. DFT often gives a metal weak moments that the real one lacks, so this one's may not be real."]}, "run_times": {"this_property": ["r²SCAN single point with electric field gradients, 2 runs (12 atoms, spin-polarised): 1.8 min (240 k-points) and 3.4 min (490 k-points) on 16 vCPUs (AMD EPYC)."]}}